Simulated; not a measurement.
{"formula": "Ta3VC2As2", "space_group": "P3m1", "property": "Bader charges", "method": {"name": "r²SCAN, with Bader's analysis of the density", "program": "our DFT code", "known_error": "In our tests on over 100 crystals, our DFT code's and VASP's mean charges of an element differed by 0.01 e in the median, and by about 0.3 e at most, in perchlorates, where our DFT code's match a calculation with all the electrons."}, "notes": ["Sites are numbered by element in the order of the structure's list, and are given only where an element's atoms differ by 0.05 e or more.", "A Bader charge is not an oxidation state: in a salt it's usually smaller, and in an alloy it also counts how the atoms share the space.", "Our own script averages the atoms' charges, and gives any maximum of the density on a bond between two like atoms of a non-metal or metalloid to those atoms.", "Electrons between the atoms, as in an electride, count as an atom's unless the density has a maximum there.", "The values leave out spin–orbit coupling."], "structure": {"cell": {"a": 3.29, "c": 11.624}, "sites": [["Ta", "1a", 0, 0, 0], ["Ta", "1a", 0, 0, 0.3194], ["Ta", "1b", "1/3", "2/3", 0.514], ["V", "1b", "1/3", "2/3", 0.8212], ["C", "1c", "2/3", "1/3", 0.4166], ["C", "1c", "2/3", "1/3", 0.9041], ["As", "1a", 0, 0, 0.6734], ["As", "1b", "1/3", "2/3", 0.1602]], "relaxed_in": "r²SCAN", "starting_structure": "a calculated one from the Open Quantum Materials Database"}, "values": {"mean_charges_e": {"Ta": 1.62, "V": 1.33, "C": -1.95, "As": -1.14}, "charges_of_unlike_sites_e": {"C1": -2.01, "C2": -1.89, "As1": -1.09, "As2": -1.2}, "mean_basin_volumes_Å3": {"Ta": 12.3, "V": 9.0, "C": 11.7, "As": 19.8}}, "ground_state": {"method": "r²SCAN", "program": "our DFT code", "energy_above_hull_meV_per_atom": 25, "magnetic_order": "none"}, "run_times": {"this_property": ["Our DFT code, r²SCAN single point with Bader charges (8 atoms, 972 k-points): 39 s on 4 vCPUs (AMD EPYC)."]}}